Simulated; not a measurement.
{"formula": "SrPdSb", "space_group": "I4_1md", "property": "optical response and colour of a metal", "method": {"name": "r²SCAN+rVV10", "program": "dft", "known_error": "In our tests on 21 metals, its reflectance near 633 nm missed the measured one by 4 percentage points in the median, but by 19 to 28 in copper, TiN and AuAl₂, and in an earlier test by 38 in VN."}, "notes": ["The spectrum is that of independent particles, without local fields or spin–orbit coupling. The free electrons' damping isn't calculated, but taken as 0.1 eV. The transitions between bands are smeared by 0.1 eV, and their lifetimes, which would smooth peaks and dips, are left out.", "A reflectance is a flat surface's at normal incidence, and the colour is that of its mirror reflection in daylight. They and ε are means over polarisations. The film is free-standing and has that mean ε, and the sunlight is AM1.5G. The sphere is far smaller than the wavelength, and a value for a range is a mean over photon energy. The dip is the lowest clear local minimum from 390 to 750 nm, and its place is only rough.", "The lowest plasmon is taken as the first energy at which ε₁ rises through zero with an ε₂ under 2, or under 5 if that zero is sharp. The strongest peak of energy loss can lie far higher. Over 8 eV ε₁ often grazes zero, so the plasmon can be many eV wide, and another zero could have counted. Its energy hasn't been tested against measurement."], "structure": {"cell": {"a": 4.499, "c": 15.838}, "sites": [["Sr", "4a", 0, 0, 0], ["Pd", "4a", 0, 0, 0.4178], ["Sb", "4a", 0, 0, 0.583]], "relaxed_in": "r²SCAN+rVV10", "starting_structure": "a calculated one from the Alexandria database"}, "values": {"unscreened_plasma_energy_of_free_electrons_eV": 3.73, "least_unscreened_plasma_energy_over_polarisations_eV": 3.47, "polarisation_of_plasmon_and_onset": "across c", "lowest_plasmon_eV": 12.3, "interband_onset_eV": null, "reflectance_percent": {"450 nm": 41, "550 nm": 42, "633 nm": 47, "650 nm": 46}, "permittivity_at_633_nm": {"ε1": -2.0, "ε2": 14}, "dip_in_reflectance": {"wavelength_nm": 490, "reflectance_percent": 37}, "interband_ε2": {"0.5 eV": 28, "0.75 eV": 14, "1 eV": 11, "1.25 eV": 8.1, "1.5 eV": 9.6, "2 eV": 13, "3 eV": 8.3, "5 eV": 5.9}, "plasmonic_quality_−ε1/ε2_at_633_nm": 0.14, "colour_CIELAB": {"L*": 71, "a*": 5, "b*": 2, "C*": 5}, "sunlight_absorbed_by_an_opaque_piece_percent": 53, "daylight_through_a_10_nm_film_percent": 52, "width_of_hyperbolic_range_eV": 0.12, "absorption_of_a_small_sphere_in_water_um2_per_um3": {"400 to 700 nm": 24, "700 to 1350 nm": 12}, "mean_interband_ε2_from_800_to_2500_nm": 12}, "ground_state": {"method": "r²SCAN+rVV10", "program": "dft", "energy_above_hull_meV_per_atom": 0, "magnetic_order": "none"}, "notes_on_the_results": {"notes": ["The free electrons' plasma energy is 3.73 eV (3.9 across c and 3.5 along c). The plasmon is given for light polarised across c, where the crystal conducts best. That polarisation's ε₁ first rises through zero at 1.29 eV, but with an ε₂ of 4.3 that is too damped to count as a plasmon. With such a loss a zero counts only if its width is under a fifth of its energy, and this one's width is 0.48 eV. The lowest zero that is sharp, or has little loss, is the plasmon at 12.30 eV.", "Up to 8 eV, the mean ε₂ of the transitions between bands has local peaks of 14 at 1.8 eV, 9.4 at 2.9 eV and 6.9 at 4.6 eV. For light polarised across c, the ε₂ of the transitions between bands is already over 1 at 0.3 eV, the lowest energy that is looked at, so no onset is given. A clear window, in which it stays under 1 just above the plasmon, is looked for only where the plasmon lies under 5 eV.", "At 633 nm, by axis, ε is 1.5 + 9.2i across c and −8.8 + 25i along c. Depending on the polarisation, it reflects 38% across c and 64% along c, a contrast of 27 points by the unrounded values.", "Between 0.5 and 5 eV, a small sphere of it in water absorbs with its most prominent peak at 1.16 eV, where its cross-section for each volume is 24 μm² per μm³ and ε is −3.2 + 4.0i for the polarisation that absorbs most. By 5 eV that cross-section has risen further, to 58. The sphere's plasmon needs ε₁ near −3.5 and a small ε₂.", "From 2.36 eV to 2.48 eV the crystal is hyperbolic: ε₁ is negative for one polarisation and positive for another, and in both larger in size than ε₂. The loss matters least at 2.45 eV, where ε is 5.9 + 5.4i across c and −5.2 + 4.7i along c. Its lower end is set by the positive ε₁, and just beyond it ε is 4.9 + 4.9i across c. Its upper end is set by the negative ε₁, and just beyond it ε is −4.6 + 4.7i along c."]}, "run_times": {"this_property": ["r²SCAN+rVV10 single point with independent-particle optics (6 atoms, 400 k-points, 200-point k-mesh for the optics, 109 bands, k·p interpolation between the k-points): 89 s on 4 vCPUs (Intel Xeon)."]}}